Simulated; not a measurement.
{"formula": "Cs2SiTe2Se", "space_group": "C2/m", "property": "Bader charges", "method": {"name": "r²SCAN+rVV10, with Bader's analysis of the density", "program": "our DFT code", "known_error": "In our tests on over 100 crystals, our DFT code's and VASP's mean charges of an element differed by 0.01 e in the median, and by about 0.3 e at most, in perchlorates, where our DFT code's match a calculation with all the electrons."}, "notes": ["A Bader charge is not an oxidation state: in a salt it's usually smaller, and in an alloy it also counts how the atoms share the space.", "Our own script averages the atoms' charges, and gives any maximum of the density on a bond between two like atoms of a non-metal or metalloid to those atoms.", "The values leave out spin–orbit coupling.", "The remaining notes are on the crystal's structure and ground state.", "The gap in r²SCAN+rVV10 is typically 20 to 30% too narrow, by our tests."], "values": {"mean_charges_e": {"Cs": 0.79, "Si": 1.45, "Te": -0.91, "Se": -1.2}, "mean_basin_volumes_Å3": {"Cs": 41.3, "Si": 13.3, "Te": 56.2, "Se": 40.8}}, "structure": {"cell": {"a": 14.877, "b": 7.654, "c": 10.807, "beta": 125.78}, "sites": [["Cs", "4i", 0.0831, 0, 0.3466], ["Cs", "4i", 0.2825, 0, 0.172], ["Si", "4i", 0.393, 0, 0.8271], ["Te", "4i", 0.2056, 0, 0.7655], ["Te", "4i", 0.4023, 0, 0.6078], ["Se", "4g", 0, 0.2731, 0]], "relaxed_in": "r²SCAN+rVV10", "starting_structure": "a calculated one from the Open Quantum Materials Database"}, "ground_state": {"method": "r²SCAN+rVV10", "program": "our DFT code", "energy_above_hull_meV_per_atom": 1, "magnetic_order": "none"}, "run_times": {"this_property": ["Our DFT code, r²SCAN+rVV10 single point with Bader charges (12 atoms, 96 k-points): 21 s on 16 vCPUs (Intel Xeon)."]}}